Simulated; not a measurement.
{"formula": "MnTiO4", "space_group": "P2/c", "property": "altermagnetism and spin splitting", "method": {"name": "r²SCAN+U (U = 1.7 eV on Mn and 1.4 eV on Ti)", "program": "dft", "known_error": "Its classing of a given order agreed with a second analysis for all 137 antiferromagnets in our tests, so it is as sure as the calculated order and structure."}, "notes": ["The remaining notes are on the crystal's structure and ground state.", "In our tests on oxides, the gap in r²SCAN with a U missed measured ones by 0.5 eV on average, and was about as often too wide as too narrow.", "r²SCAN+U can choose the wrong magnetic order, or give one to a crystal that really has none."], "structure": {"cell": {"a": 4.419, "b": 5.4, "c": 4.886, "beta": 91.41}, "sites": [["Mn", "2e", 0, 0.1435, 0.25], ["Ti", "2f", 0.5, 0.6567, 0.25], ["O", "4g", 0.2254, 0.1125, 0.9263], ["O", "4g", 0.2655, 0.3798, 0.4143]], "relaxed_in": "r²SCAN+U (U = 1.7 eV on Mn and 1.4 eV on Ti)", "starting_structure": "a calculated one from the Alexandria database"}, "values": {"is_altermagnet": false, "largest_spin_moment_within_a_sphere_μB": 2.59}, "ground_state": {"method": "r²SCAN+U", "program": "dft", "energy_above_hull_meV_per_atom": 28, "magnetic_order": "antiferromagnetic"}, "notes_on_the_results": {"notes": ["In the calculated order, spins are parallel out to 2.89 Å, and opposed in all of the Mn–Mn pairs at 4.42 Å and in none at 4.56 Å. The real crystal's pattern can be another.", "It isn't an altermagnet, since a translation takes one spin's atoms to the other's, which makes the two spins' bands the same at every k-point. None of the orders that were searched is one.", "The remaining notes are on the crystal's structure and ground state.", "Another structure of this formula, one from Alexandria in space group P2_1/c, lies 9 meV per atom below the crystal."]}}